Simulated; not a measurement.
{"formula": "Ba2Sc2Sb2S", "space_group": "I4/mmm", "property": "electric field gradients and quadrupole couplings", "method": {"name": "r²SCAN+rVV10", "program": "dft", "known_error": "In our tests on 74 crystals, none a known magnet or with a U, 83 quadrupole couplings lay typically 10% from the measured ones, but small ones can be far off, and in four salts with nearly degenerate d orbitals Fe's Mössbauer splittings were mostly 1.6 to 3 times too large."}, "notes": ["The gradients are for atoms at rest. Vzz is the tensor's principal value of largest size. A coupling is the size of eQVzz/h, for the isotope's tabulated quadrupole moment Q (Stone, IAEA, INDC(NDS)-0833, 2021).", "Spin–orbit coupling is left out, which can move the gradients at and beside Sb. In our tests it moved some heavy elements' by next to nothing, and Bi's in Bi₂Se₃ by over half.", "The gradients are those of the magnetic state, whose order, uneven filling of the orbitals or slight distortion can give a site a gradient or an asymmetry that the structure's symmetry forbids. Where it makes a site's atoms differ, the largest is given. An NQR line leaves out the hyperfine field of that order, which would split it."], "caution": "Some of these results are doubtful; see the notes after them.", "structure": {"cell": {"a": 4.903, "c": 17.602}, "sites": [["Ba", "4e", 0, 0, 0.1748], ["Sc", "4c", 0, 0.5, 0], ["Sb", "4e", 0, 0, 0.3846], ["S", "2a", 0, 0, 0]], "relaxed_in": "r²SCAN+rVV10", "starting_structure": "a calculated one from the Alexandria database"}, "values": {"sites": {"Ba": {"Vzz_1e21_V_per_m2": -4.77, "asymmetry": 0.0, "isotope": "137Ba", "quadrupole_coupling_size_MHz": 27.2, "highest_NQR_line_MHz": 13.6}, "Sc": {"Vzz_1e21_V_per_m2": -5.51, "asymmetry": 0.47, "isotope": "45Sc", "quadrupole_coupling_size_MHz": 29.3, "highest_NQR_line_MHz": 6.13}, "Sb": {"Vzz_1e21_V_per_m2": -0.8, "asymmetry": 0.0, "Vzz_axis": "along c", "isotope": "121Sb", "quadrupole_coupling_size_MHz": 10.6, "highest_NQR_line_MHz": 3.17}, "S": {"Vzz_1e21_V_per_m2": 1.22, "asymmetry": 0.0, "isotope": "33S", "quadrupole_coupling_size_MHz": 2.05, "highest_NQR_line_MHz": 1.03}}}, "ground_state": {"method": "r²SCAN+rVV10", "program": "dft", "energy_above_hull_meV_per_atom": 49, "magnetic_order": "ferromagnetic", "kind_of_order_is_decided_in_this_method": false}, "notes_on_the_results": {"notes": ["At Sb, a coarser mesh of k-points changes the gradient by 7%.", "By Löwdin's projections, Sb's p orbital along the axis of Vzz holds 1.36 electrons, and the two across it 1.33 each on average. These counts move charge from anions to cations, so they compare only between sites with like neighbours, and to about 0.03 electron. In our tests an imbalance of under 0.2 electron followed the gradient poorly.", "At Ba, Sc and S, a coarser mesh of k-points may change the gradient by up to a quarter, or by 0.04 × 10²¹ V/m² where it is small.", "The remaining notes are on the crystal's structure and ground state.", "The magnetic order is undecided, since the lowest states are too close to rank with confidence. DFT often gives a metal weak moments that the real one lacks, so this one's may not be real."]}, "run_times": {"this_property": ["r²SCAN+rVV10 single point with electric field gradients, 2 runs (7 atoms, spin-polarised): 38 s (972 k-points) and 62 s (1,944 k-points) on 16 vCPUs (AMD EPYC).", "r²SCAN+rVV10 single point (7 atoms, 392 k-points, spin-polarised): 23 s on 16 vCPUs (AMD EPYC).", "Together these used 33 vCPU-minutes."]}}